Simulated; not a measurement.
{"property": "how strain changes a point defect's energies", "host": "bcc Mo", "formula": "Mo", "defect": "Ni on a site of Mo", "symbol": "Ni_Mo", "method": "Plane-wave PAW DFT, in a supercell of 128 sites with 6×6×6 k-points, Methfessel–Paxton smearing of 0.2 eV and the defect's own symmetry, at 0 K and without vibrations, dispersion or spin–orbit coupling. It started on that site and was rattled and relaxed, and no other site was searched. PBEsol relaxed the atoms to 0.005 eV/Å without strain, and to 0.01 at each strain of the series. r²SCAN and RPBE each moved the atoms again, without strain. Each method has its own lattice and elastic constants, and its cutoff's middle is 390 eV in PBEsol, 570 eV in r²SCAN and 390 eV in RPBE. Each relaxed cell was searched for lower electronic states of that symmetry. A strained one starts from the unstrained structure and magnetic order, so another form may come lower under strain. Dipoles come from the stress less the perfect supercell's, averaged over the defect's own symmetry.", "known_error": "On about 4×4×4 k-points the main method (PBEsol, or RPBE in Fe, Co and Ni) missed 63 measured volumes of solutes and vacancies in elemental metals by just over 25% of their mean size on average, with every clear sign right, which narrowly fails a mark that was set beforehand. It was worst in iron and for both vacancies that were checked, whose contractions came out about twice the measured ones. No compound was checked. The series' departures from straight lines depend on the k-mesh, and are unsure.", "definitions": "Strain and stress are positive in tension. The conventional cell's a lies along x and its b in the plane of x and y, and tensors are listed as xx, yy, zz, yz, xz and xy. The elastic dipole is minus the formation energy's slope in the strain, with the atoms' chemical potentials fixed. The relaxation volume is that energy's slope in the pressure, where 1 Å³ is 6.24 meV/GPa. It's the crystal's change of volume at a fixed number of sites. An atom's listed neighbours are only its nearest, and may leave out bonds that are over about a tenth longer. Under biaxial strain the crystal is a film on the named plane with a free face, and under uniaxial stress a bar along the named direction with free sides, both by linear elasticity.", "notes": [], "host_crystal": {"space_group": "Im-3m", "a_b_c_Å": {"PBEsol": [3.13, 3.13, 3.13], "r²SCAN": [3.151, 3.151, 3.151], "RPBE": [3.175, 3.175, 3.175]}, "volume_per_atom_Å3": {"PBEsol": 15.33, "r²SCAN": 15.64, "RPBE": 16.0}, "bulk_modulus_GPa": {"PBEsol": 280, "r²SCAN": 272, "RPBE": 249}, "elastic_constants_in_PBEsol_GPa": {"C11": 498, "C12": 171, "C44": 106}}, "structure_in_PBEsol": {"point_group_within_0.04_Å": "m-3m", "in_words": "One Ni has 8 Mo at 2.72 Å, and lies on a site of Mo, which in the perfect crystal has 8 neighbours at a mean 2.71 Å.", "nearest_atoms_Å": ["Ni 0.00 0.00 0.00", "Mo 1.57 1.57 -1.57", "Mo -1.57 -1.57 1.57", "Mo -1.57 -1.57 -1.57", "Mo -1.57 1.57 -1.57", "Mo 1.57 1.57 1.57", "Mo 1.57 -1.57 -1.57", "Mo 1.57 -1.57 1.57", "Mo -1.57 1.57 1.57"]}, "Bader_charges_and_volumes_in_PBEsol": "Ni -0.43 e and 13.0 Å³", "elastic_dipole_eV": {"PBEsol": [-7.1, -7.1, -7.1, 0.0, 0.0, 0.0], "r²SCAN": [-7.3, -7.3, -7.3, 0.0, 0.0, 0.0], "RPBE": [-6.0, -6.0, -6.0, 0.0, 0.0, 0.0]}, "relaxation_volume_Å3": {"PBEsol": -4.1, "r²SCAN": -4.3, "RPBE": -3.8}, "slopes_of_the_formation_energy": {"meV_per_%_of_biaxial_strain": {"(1 1 0)": {"PBEsol": 78, "r²SCAN": 81, "RPBE": 66}}, "meV_per_%_of_strain_under_uniaxial_stress": {"[1 0 0]": {"PBEsol": 35, "r²SCAN": 37, "RPBE": 30}}}, "agreement_of_the_methods": "Each of the defect's volumes and slopes has 3 methods. Of the 3 that aren't close to zero, they agree on every sign, and their range is a median 18% of the largest size.", "series_in_PBEsol": {"hydrostatic_pressure": {"volume_change_%": [-1.5, 0.0, 1.5], "pressure_GPa": [4.34, 0.0, -4.06], "defect": {"change_in_formation_energy_meV": [-111, 0, 103], "mean_distance_from_Ni_to_its_8_nearest_Mo_Å": [2.701, 2.717, 2.733]}}, "biaxial_strain_on_(1 1 0)": {"strain_%": [-2.0, -1.0, 0.0, 1.0, 2.0], "stress_GPa": [-10.17, -4.84, 0.0, 4.36, 8.28], "volume_change_per_unit_strain": 1.09, "defect": {"change_in_formation_energy_meV": [-182, -84, 0, 72, 129], "mean_distance_from_Ni_to_its_8_nearest_Mo_Å": [2.695, 2.706, 2.717, 2.728, 2.739]}}, "uniaxial_stress_along_[1 0 0]": {"strain_%": [-1.0, 0.0, 1.0], "stress_GPa": [-4.2, 0.0, 4.0], "volume_change_per_unit_strain": 0.49, "defect": {"change_in_formation_energy_meV": [-42, 0, 27], "mean_distance_from_Ni_to_its_8_nearest_Mo_Å": [2.712, 2.717, 2.722]}}}, "run_times": ["PBEsol relaxation, in the DFT code (128 atoms): 63 s on 32 vCPUs (AMD EPYC).", "PBEsol relaxation and search for lower states of the perfect supercell, in the DFT code (128 atoms): 113 s on 32 vCPUs (AMD EPYC).", "PBEsol relaxation and search for lower states, in the DFT code (128 atoms): 807 s on 32 vCPUs (AMD EPYC).", "PBEsol relaxations and searches for lower states under strain of the perfect supercell, in the DFT code, 3 runs (128 atoms): 189 to 1,262 s each on 32 vCPUs (AMD EPYC).", "PBEsol relaxations and searches for lower states under strain, in the DFT code, 3 runs (128 atoms): 771 to 2,236 s each on 32 vCPUs (AMD EPYC).", "r²SCAN relaxation and search for lower states of the perfect supercell, in the DFT code (128 atoms): 117 s on 32 vCPUs (AMD EPYC).", "r²SCAN relaxation and search for lower states, in the DFT code (128 atoms): 600 s on 32 vCPUs (AMD EPYC).", "RPBE relaxation and search for lower states of the perfect supercell, in the DFT code (128 atoms): 63 s on 32 vCPUs (AMD EPYC).", "RPBE relaxation and search for lower states, in the DFT code (128 atoms): 254 s on 32 vCPUs (AMD EPYC)."]}